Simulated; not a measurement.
{"formula": "CaTeO4", "space_group": "Pbcn", "property": "lattice thermal conductivity", "of": {"temperature_K": 600}, "method": {"name": "the phonons' Boltzmann equation with three-phonon, four-phonon and isotope scattering, and wave-like tunnelling between branches, on forces from r²SCAN", "program": "The DFT code, phono3py 4.13 and FourPhonon 1.3, with our own scripts for the force constants", "known_error": "In our test of r²SCAN near 300 K on 44 crystals that are bonded in three dimensions, it lay typically 13% above single crystals' measured values and 50% above polycrystals', and one in ten was off by a factor of 2."}, "notes": ["The crystal is taken as perfectly ordered, and any mixing of its elements on one kind of site, as in a solid solution, would usually lower the conductivity, and greatly if their masses differ widely.", "The conductivity is a mean over directions, for the perfect lattice as it is at 0 K, whether or not that survives to this temperature.", "The force constants were fitted to the forces in 58 randomly displaced supercells, with Born charges found by perturbation theory with r²SCAN.", "The strongest bonds set the cubic forces' share, which says little of a loosely held atom.", "The carriers' medians are weighted by the heat that each mode carries, and that of the free path needn't be the product of the other two. These medians follow whichever modes still carry the heat, so more scattering can raise them.", "Branches are counted from the lowest at each wavevector.", "The phonons' mesh has 243 wavevectors, and a listed mode's share of the heat is that of all its equivalent wavevectors together. The modes nearest Γ also stand for the longer waves that the mesh misses, so their shares, and those of the lowest frequencies, depend on the mesh.", "Tunnelling between branches is in the conductivity, and is left out of the shares of the heat and of the medians.", "The grains' walls are taken to scatter every phonon. The values by axis within one grain have the bulk crystal's tunnelling.", "An element's sites are numbered in the order in which the structure lists them.", "Wavevectors q are in the reciprocal axes of the conventional cell.", "The values leave out spin–orbit coupling.", "The remaining notes are on the crystal's structure and ground state.", "The gap in r²SCAN is typically 20 to 30% too narrow, by our tests."], "caution": "The crystal's structure or ground state is in some doubt; see the notes after the results.", "values": {"conductivity_W_per_m_K": 2.9, "conductivity_by_axis_W_per_m_K": {"a": 2.5, "b": 2.3, "c": 3.9}, "isotopically_pure_conductivity_W_per_m_K": 2.9, "conductivity_in_100_nm_grains_W_per_m_K": 2.2, "conductivity_by_axis_within_one_100_nm_grain_W_per_m_K": {"a": 2.0, "b": 1.7, "c": 3.0}, "frequency_below_which_heat_is_carried_in_100_nm_grains_cm-1": {"50%": 67, "90%": 238}, "percent_of_heat_by_the_lowest_three_branches_in_100_nm_grains": 53, "lattice_thermal_diffusivity_mm2_per_s": 1.1, "isochoric_heat_capacity_MJ_per_m3_K": 2.74, "heat_carriers": {"median_free_path_nm": 24, "median_speed_km_per_s": 2.6, "median_lifetime_ps": 7.8, "percent_of_heat_capacity_that_carries_half_the_heat": 0.59}, "frequency_below_which_heat_is_carried_cm-1": {"50%": 56, "90%": 197}, "percent_of_heat_by_frequency_cm-1": {"0 to 50": 41, "50 to 100": 39, "100 to 150": 7, "150 to 200": 3, "200 to 250": 3, "250 to 300": 1, "300 to 350": 0, "350 to 400": 1, "over 400": 4}, "percent_of_heat_by_branch": {"1": 22, "2": 25, "3": 14, "4": 7, "5": 11, "6": 2, "7 to 72": 19}, "modes_that_carry_the_most_heat": [{"branch": 2, "at": "q = (0, 0, 1/9)", "equivalent_wavevectors": 2, "frequency_cm-1": 27, "speed_km_per_s": 3.5, "lifetime_ps": 43, "percent_of_heat": 3.8}, {"branch": 3, "at": "q = (1/9, 0, 0)", "equivalent_wavevectors": 2, "frequency_cm-1": 34, "speed_km_per_s": 4.6, "lifetime_ps": 26, "percent_of_heat": 3.8}, {"branch": 3, "at": "q = (0, 0, 1/9)", "equivalent_wavevectors": 2, "frequency_cm-1": 45, "speed_km_per_s": 5.5, "lifetime_ps": 17, "percent_of_heat": 3.6}, {"branch": 1, "at": "q = (1/9, 0, 1/9)", "equivalent_wavevectors": 4, "frequency_cm-1": 29, "speed_km_per_s": 2.7, "lifetime_ps": 39, "percent_of_heat": 3.4}, {"branch": 2, "at": "q = (0, 1/3, 0)", "equivalent_wavevectors": 2, "frequency_cm-1": 29, "speed_km_per_s": 3.0, "lifetime_ps": 36, "percent_of_heat": 3.2}, {"branch": 5, "at": "q = (0, 1/3, 1/9)", "equivalent_wavevectors": 4, "frequency_cm-1": 69, "speed_km_per_s": 5.2, "lifetime_ps": 8.0, "percent_of_heat": 3.1}, {"branch": 2, "at": "q = (1/9, 0, 1/9)", "equivalent_wavevectors": 4, "frequency_cm-1": 31, "speed_km_per_s": 3.1, "lifetime_ps": 24, "percent_of_heat": 2.8}, {"branch": 1, "at": "q = (1/9, 1/3, 1/9)", "equivalent_wavevectors": 8, "frequency_cm-1": 37, "speed_km_per_s": 2.6, "lifetime_ps": 16, "percent_of_heat": 2.8}], "heat_capacity_weighted_anharmonic_linewidth_percent_of_frequency": 3.3, "cubic_forces_at_classical_thermal_displacements_percent_of_harmonic": 19, "four_phonon_percent_of_heat_carrying_phonons_scattering": 7, "tunnelling_percent_of_conductivity": 15}, "structure": {"cell": {"a": 5.233, "b": 12.689, "c": 5.005}, "sites": [["Ca", "4c", 0, 0.1697, 0.25], ["Te", "4c", 0, 0.4278, 0.25], ["O", "8d", 0.2021, 0.4559, 0.572], ["O", "8d", 0.2198, 0.327, 0.1159]], "relaxed_in": "r²SCAN", "starting_structure": "a calculated one from the Materials Project"}, "ground_state": {"method": "r²SCAN", "program": "dft", "energy_above_hull_meV_per_atom": 0, "magnetic_order": "none"}, "notes_on_the_results": {"notes": ["The conductivity would be 7% higher without four-phonon scattering, and unchanged in the relaxation-time approximation.", "Our own correction for the longest sound waves, which phono3py's mesh samples poorly, gives 15% of the conductivity.", "Tunnelling isn't calculated again for the mean values without four-phonon scattering, with one isotope of each element and in grains, but is held at 0.42 W/(m K).", "By the fitted force constants, the lowest optical mode at Γ is 61 cm⁻¹, moving the atoms mostly along a, with 63% of its kinetic energy on Te and 28% on O (20% on O1); and the lowest mode of the waves that double the cell, at q = (0, 1/2, 0), is 33 cm⁻¹, moving the atoms mostly along a, with 54% of its kinetic energy on Te, 29% on O (14% on O2 and 14% on O1) and 18% on Ca. Under 40 cm⁻¹ the fit can be off by tens of cm⁻¹, and can hide a weak instability.", "A separate calculation of its harmonic spectrum, by frozen waves, found no imaginary mode at its own wavevectors.", "The remaining notes are on the crystal's structure and ground state.", "Learned potentials relaxed some other structures of this formula and put them higher, and DFT didn't calculate them, so one may still be lower."]}, "run_times": {"this_property": ["Drawing of randomly displaced supercells: 3 s on 4 vCPUs (AMD EPYC).", "r²SCAN single point, 62 runs: from 8 s (96 atoms, 2 k-points) to 53 s (120 atoms, 2×2×2 k-mesh) on 16 vCPUs, summing to 18 min.", "r²SCAN DFPT permittivity and Born charges with their ground state (24 atoms, 32 k-points, further k-points of its own for the field's response): 28 s on 16 vCPUs (AMD EPYC).", "phono3py and FourPhonon, phonon Boltzmann transport with three-phonon scattering and randomly sampled four-phonon processes, after a fit of force constants to given forces (24 atoms, 243 three-phonon q-points): 5.5 min on 16 vCPUs (AMD EPYC).", "Together these used 6.3 vCPU-hours."]}}